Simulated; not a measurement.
{"formula": "TlCr2HfO8", "space_group": "P2/c", "property": "relaxed structure and formation energy", "method": {"name": "r²SCAN+U (U = 1 eV on Cr)", "program": "our DFT code", "known_error": "On oxides and halides with a U in our tests, it missed measured formation enthalpies by 0.03 eV per atom and volumes by 1% on average. Its competing phases and elements may have used any of our builds. Put on one zero, their energies agreed within 0.13 meV per atom in nine of ten, but about one magnetic run in fifty ended in another state."}, "notes": ["A learned potential took the relaxation's first steps, and DFT finished it. No distortion of lower symmetry was looked for, except any that an order of spins or orbitals brings, so the crystal may be unstable against one.", "The values with spin–orbit coupling rest on a further run, with no atom moved and the spins started along c. All the others leave it out. In our tests on six compounds, our DFT code and VASP differed by 0.01 eV per atom on average in the coupling's effect on the formation energy.", "The hull is built from a list of measured and predicted phases of these elements, in the same method. Most of those were relaxed by a learned potential and then loosely by DFT, which in a few left the potential's cell as it was.", "The energies of the metals with a U, and of O₂, F₂ and Cl₂, each have a shift that is fitted to measured formation enthalpies.", "A label such as O1 counts that element's sites, in the structure's order.", "The formation energy is relative to hcp Tl, Cr's fitted energy, hcp Hf and O₂'s fitted energy.", "Our list of phases has no other structure of this formula, so none was compared.", "r²SCAN+U can choose the wrong magnetic order, or give one to a crystal that really has none."], "caution": "Some of these results are doubtful; see the notes after them.", "structure": {"cell": {"a": 7.87, "b": 5.654, "c": 9.234, "beta": 92.95}, "sites": [["Tl", "2e", 0, 0.2304, 0.25], ["Cr", "4g", 0.2791, 0.2547, 0.8895], ["Hf", "2f", 0.5, 0.2456, 0.25], ["O", "4g", 0.0849, 0.2424, 0.9316], ["O", "4g", 0.3176, 0.4985, 0.7913], ["O", "4g", 0.3216, 0.006, 0.7941], ["O", "4g", 0.4113, 0.2521, 0.0377]], "relaxed_in": "r²SCAN+U (U = 1 eV on Cr)", "before_relaxation": {"source": "a calculated one from the Alexandria database", "space_group": "C2/m", "cell": {"a": 9.382, "b": 5.72, "c": 8.028, "beta": 91.85}, "sites": [["Tl", "2a", 0, 0, 0], ["Cr", "4i", 0.3567, 0, 0.7165], ["Hf", "2c", 0, 0, 0.5], ["O", "4i", 0.2093, 0, 0.5882], ["O", "4i", 0.3183, 0, 0.9128], ["O", "8j", 0.0456, 0.2516, 0.3234]]}}, "values": {"formation_energy_eV_per_atom": -2.144, "energy_above_hull_meV_per_atom": 77, "band_gap_eV": 0.0, "states_at_fermi_level_per_eV_per_atom": 0.08, "unenhanced_sommerfeld_coefficient_mJ_per_K2_per_mol_of_atoms": 0.18, "density_g_per_cm3": 4.98, "volume_Å3_per_atom": 17.1, "magnetic_order": "ferromagnetic", "kind_of_order_is_decided_in_this_method": false, "net_moment_μB_per_formula_unit": 1.0, "formation_energy_with_spin_orbit_eV_per_atom": -2.126, "band_gap_with_spin_orbit_eV": 0.0, "states_at_fermi_level_with_spin_orbit_per_eV_per_atom": 0.08, "dimensions_of_bonding": 3, "is_polar": false, "nearest_neighbours_Å": {"Cr–O": 1.6, "Hf–O": 2.05, "Tl–O": 2.87}, "neighbours": {"Tl": "8 O at 2.87 to 3.21 Å [2 more O at 3.47 Å]", "Cr": "4 O at 1.60 to 1.70 Å [CrO₄ tetrahedron]", "Hf": "6 O (4 at 2.05 and 2 at 2.09 Å) [HfO₆ octahedron]", "O1": "1 Cr at 1.60 Å and 2 Tl at 3.05 and 3.21 Å", "O2 and O3": "1 Cr at 1.69 to 1.70 Å, 1 Hf at 2.05 to 2.09 Å (Cr–O–Hf 144 to 146°) and 1 Tl at 2.87 to 2.94 Å", "O4": "1 Cr at 1.68 Å and 1 Hf at 2.05 Å (Cr–O–Hf 162°)"}, "shortest_distances_of_other_pairs_Å": {"Cr–Hf": 3.59, "Tl–Cr": 3.7, "Tl–Hf": 3.94}, "lowest_mixture_of_other_formulas": [{"formula": "TlCr3O8", "space_group": "C2/m", "share_of_atoms": 0.5, "formation_energy_eV_per_atom": -1.77, "structure_is_from": "the Materials Project"}, {"formula": "HfO2", "space_group": "P2_1/c", "share_of_atoms": 0.25, "formation_energy_eV_per_atom": -3.9, "structure_is_from": "the Materials Project"}, {"formula": "TlCrO4", "space_group": "Pnma", "share_of_atoms": 0.25, "formation_energy_eV_per_atom": -1.44, "structure_is_from": "the Materials Project"}], "energy_above_that_mixture_meV_per_atom": 77}, "notes_on_the_results": {"notes": ["The states at the Fermi level are averaged over about 0.1 eV. Its bands overlap so little that this average may be what gives it most of them, so they and the Sommerfeld coefficient are only rough.", "The crystal's relaxation began in space group C2/m with 12 atoms in the primitive cell, and didn't keep that symmetry.", "Through its 8 O, Tl shares edges with 2 Tl, 2 Cr and 2 Hf, and corners with 4 Cr. Through its 4 O, Cr shares an edge with 1 Tl, and corners with 2 Tl and 3 Hf. Through its 6 O, Hf shares edges with 2 Tl, and corners with 6 Cr.", "The magnetic order is undecided, since an order that lay near or below parallel spins in rougher runs has no final run on this structure.", "Occupations of the d shells' natural orbitals, out of 1 for each spin, with U = 1 eV on Cr: Cr, majority 0.70, 0.46, 0.44, 0.42, 0.40 and minority 0.41, 0.40, 0.39, 0.36, 0.31.", "The electrons with a U may settle in several states, and this is the lowest that a search found in this cell.", "Any gap is under 0.05 eV, as the valence and conduction bands touch or nearly do. They are at most 0.04 eV apart.", "With spin–orbit coupling any gap is at most 0.03 eV.", "The crystal comes out as a metal with its U, which suits insulators: a U favours moments, and an order of charges or orbitals that would open a gap can be missed."]}, "run_times": {"relaxation_and_ground_state": ["The learned potential PET-OMat, first guess at the structure, which DFT may not use (12 atoms): 8 s on 4 vCPUs (Intel Xeon).", "Our DFT code, r²SCAN+U single point, 5 runs (12 atoms): from 13 s to 34 s (both of those: 48 k-points, spin-polarised) on 4 vCPUs (Intel Xeon), summing to 2.1 min.", "Our DFT code, r²SCAN+U single point, 23 runs (spin-polarised): from 7 s (12 atoms, 120 k-points, light settings) to 90 s (24 atoms, 240 k-points) on 16 vCPUs (Intel Xeon), summing to 11 min.", "Our DFT code, r²SCAN+U search for the lowest filling of the orbitals, 2 runs (spin-polarised, light settings): 2.1 min (48 atoms, 4 k-points) and 4.6 min (12 atoms, 18 k-points) on 4 vCPUs (Intel Xeon).", "Our DFT code, r²SCAN+U relaxation, 10 runs (spin-polarised): from 41 s (12 atoms, 180 k-points, 9 steps) to 9.7 min (48 atoms, 120 k-points, 8 steps) on 16 vCPUs (Intel Xeon), summing to 29 min.", "Our DFT code, r²SCAN+U single point (12 atoms, 144 k-points, spin-polarised, light settings): 50 s on 16 vCPUs (Intel Xeon).", "Our DFT code, r²SCAN+U single point with band energies, 3 runs (24 atoms, 240 k-points, spin-polarised): from 67 s (bands at 10 k-points) to 80 s (bands at 166 k-points) on 16 vCPUs (Intel Xeon), summing to 3.6 min.", "Our DFT code, r²SCAN+U single point with density of states (24 atoms, 54 k-points, 432-point k-mesh for the density of states, spin-polarised): 2.0 min on 16 vCPUs (Intel Xeon).", "Our DFT code, r²SCAN+U+SOC single point with density of states (24 atoms, 54 k-points, 432-point k-mesh for the density of states): 8.0 min on 32 vCPUs (Intel Xeon).", "Our DFT code, r²SCAN+U+SOC single point with band energies (24 atoms, 54 k-points, bands at 22 k-points): 4.5 min on 16 vCPUs (Intel Xeon).", "Together these used 18 vCPU-hours."]}}